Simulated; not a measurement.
{"formula": "Mg3CrTa3N8", "space_group": "R-3m", "property": "orbital make-up of the electronic states", "method": {"name": "r²SCAN, with Löwdin's projections of the states", "program": "our DFT code", "known_error": "In our tests on 61 crystals, our DFT code and VASP agreed within 0.05 eV on a centre and 1 point on a share nine times in ten, but another choice of orbitals often changes a share by 10 to 60% of itself, and typically moves a centre by 0.1 eV, or by 0.3 for an early metal's d and 0.7 for a metal's p."}, "notes": ["Our DFT code projects the states on free atoms' orbitals, made orthogonal by Löwdin's method, and our own script averages over energy, so counts and shares are approximate.", "A shell's centre is the mean energy of the middle 80% of its filled states, over all its element's atoms, and its marks are the means around their 10% and 90% points. Its count includes its share of the bonds, so a formally empty shell has one too.", "What a shell has below the lowest energy that is counted, as in the 2s bands of N, O and F, is left out, so its count can be short.", "Energies are from the valence-band top, and states are counted down to −12 eV. A shell may have gaps between its marks, so its centre is a mean and needn't be a level. Weight in a distant band can pull a mark far out, and the centre too.", "The shares of the highest filled and the lowest empty state are means over any states that are degenerate with them. Those within 0.3 eV can differ, since a flatter band nearby can outweigh that state.", "The rest of the states lies in shells that aren't named, such as most elements' outer s, or in no orbital, as between the atoms. Most metals' empty p shells aren't projected on, so their neighbours' counts and shares take in part of that weight.", "These states are calculated without spin–orbit coupling, which would split Ta 5d.", "The remaining notes are on the crystal's structure and ground state.", "A non-collinear magnetic order, of which none was calculated, may be lower.", "r²SCAN can choose the wrong magnetic order, or give one to a crystal that really has none."], "caution": "The crystal's structure or ground state is in some doubt; see the notes after the results.", "structure": {"cell": {"a": 6.093, "c": 15.155}, "sites": [["Mg", "9d", 0.5, 0, 0.5], ["Cr", "3a", 0, 0, 0], ["Ta", "9e", 0.5, 0, 0], ["N", "6c", 0, 0, 0.2538], ["N", "18h", 0.1659, 0.8341, 0.0735]], "relaxed_in": "r²SCAN", "starting_structure": "a calculated one from the Alexandria database"}, "values": {"filled_shells": {"Cr 3d": {"electrons_per_atom": 4.4, "centre_eV": -2.1, "lower_mark_eV": -5.2, "upper_mark_eV": -0.3}, "Ta 5d": {"electrons_per_atom": 2.7, "centre_eV": -4.82, "lower_mark_eV": -6.7, "upper_mark_eV": -2.4}, "N 2p": {"electrons_per_atom": 4.4, "centre_eV": -3.72, "lower_mark_eV": -6.2, "upper_mark_eV": -1.5}}, "shares_within_0.3_eV_of_the_valence_band_top_percent": {"Cr 3d": 59, "N 2p": 32, "Ta 5d": 5, "the rest": 4}, "shares_within_0.3_eV_of_the_conduction_band_bottom_percent": {"Ta 5d": 64, "N 2p": 22, "Cr 3d": 5, "the rest": 10}, "shares_of_the_highest_filled_state_percent": {"Cr 3d": 57, "N 2p": 36, "Ta 5d": 4, "the rest": 3}, "shares_of_the_lowest_empty_state_percent": {"Ta 5d": 69, "N 2p": 18, "Cr 3d": 5, "the rest": 8}}, "ground_state": {"method": "r²SCAN", "program": "our DFT code", "energy_above_hull_meV_per_atom": 83, "magnetic_order": "antiferromagnetic"}, "notes_on_the_results": {"notes": ["The remaining notes are on the crystal's structure and ground state.", "Without a U, the gap in r²SCAN of a compound with moments on an open d shell can be several times too narrow."]}, "run_times": {"this_property": ["Our DFT code, r²SCAN single point with density of states (30 atoms, 100 k-points, 567-point k-mesh for the density of states, spin-polarised): 1.7 min on 16 vCPUs (AMD EPYC)."]}}